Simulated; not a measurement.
{"formula": "Y3Zn3Al2", "space_group": "Cmcm", "property": "orbital make-up of the electronic states", "method": {"name": "r²SCAN, with Löwdin's projections of the states", "program": "our DFT code", "known_error": "In our tests on 61 crystals, our DFT code and VASP agreed within 0.05 eV on a centre and 1 point on a share nine times in ten, but another choice of orbitals often changes a share by 10 to 60% of itself, and typically moves a centre by 0.1 eV, or by 0.3 for an early metal's d and 0.7 for a metal's p."}, "notes": ["Our DFT code projects the states on free atoms' orbitals, made orthogonal by Löwdin's method, and our own script averages over energy, so counts and shares are approximate.", "A shell's centre is the mean energy of the middle 80% of its filled states, over all its element's atoms, and its marks are the means around their 10% and 90% points. Its count includes its share of the bonds, so a formally empty shell has one too.", "In our tests against measurement (in arXiv:1505.05245 and arXiv:2007.11150), r²SCAN put the d states of Zn and Cd 1.6 to 3.2 eV too high.", "Energies are from the Fermi level, and states are counted down to −17 eV. A shell may have gaps between its marks, so its centre is a mean and needn't be a level. Weight in a distant band can pull a mark far out, and the centre too.", "Densities of states are of both spins, and are converged to about 5%, except beside narrow peaks and in dips. Those at the Fermi level are averaged over about 0.1 eV, so beside a steep edge they take in its tail.", "The rest of the states lies in shells that aren't named, such as most elements' outer s, or in no orbital, as between the atoms. Most metals' empty p shells aren't projected on, so their neighbours' counts and shares take in part of that weight.", "The d shell of Y is wide enough to take in part of the neighbours' states, so its weight in the filled states and at the Fermi level can be too high."], "caution": "The crystal's structure or ground state is in some doubt; see the notes after the results.", "values": {"filled_shells": {"Y 4d": {"electrons_per_atom": 2.3, "centre_eV": -1.73, "lower_mark_eV": -5.4, "upper_mark_eV": -0.2}, "Zn 3d": {"electrons_per_atom": 9.9, "centre_eV": -7.29, "lower_mark_eV": -7.6, "upper_mark_eV": -7.1}, "Al 3p": {"electrons_per_atom": 2.9, "centre_eV": -2.3, "lower_mark_eV": -6.0, "upper_mark_eV": -0.5}}, "states_at_the_fermi_level_per_eV_per_atom": 0.63, "mean_states_per_eV_per_atom_in_ranges_from_the_fermi_level": {"−1.5 to 0 eV": 0.66, "−0.3 to 0 eV": 0.56, "0 to 0.3 eV": 0.58, "0 to 1.5 eV": 0.56}, "shares_at_the_fermi_level_percent": {"Y 4d": 68, "Al 3p": 13, "Zn 3d": 1, "the rest": 18}, "states_at_the_fermi_level_per_eV_per_atom_of_its_element": {"Y 4d": 1.15, "Zn 3d": 0.018, "Al 3p": 0.33}}, "structure": {"cell": {"a": 4.353, "b": 10.776, "c": 14.467}, "sites": [["Y", "4c", 0, 0.13, 0.25], ["Y", "8f", 0, 0.4154, 0.1119], ["Zn", "4c", 0, 0.8371, 0.25], ["Zn", "8f", 0, 0.1099, 0.0367], ["Al", "8f", 0, 0.2917, 0.5943]], "relaxed_in": "r²SCAN", "starting_structure": "a calculated one from the Alexandria database"}, "ground_state": {"method": "r²SCAN", "program": "our DFT code", "energy_above_hull_meV_per_atom": 11, "magnetic_order": "ferromagnetic", "kind_of_order_is_decided_in_this_method": false}, "notes_on_the_results": {"notes": ["Within 1.5 eV of the Fermi level the density of states, per eV and atom and averaged over about 0.1 eV, is highest (0.86) at −0.55 eV. It stays above half of that from −1.68 to +0.93 eV, which reaches beyond those 1.5 eV. Within 1.5 eV of the Fermi level it is lowest (0.39) at +1.00 eV.", "The remaining notes are on the crystal's structure and ground state.", "The magnetic order is undecided, since a rougher run with opposed spins, which are slight within the atomic spheres, ended near or below parallel spins and wasn't followed up. DFT often gives a metal weak moments that the real one lacks, so this one's may not be real."]}, "run_times": {"this_property": ["Our DFT code, r²SCAN single point with density of states, 2 runs (16 atoms, 243 k-points, 1,280-point k-mesh for the density of states, spin-polarised): 1.8 to 2.3 min each on 16 vCPUs (AMD EPYC)."]}}